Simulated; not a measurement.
{"formula": "NaBePO4", "space_group": "I-4", "property": "effective masses", "method": {"name": "r²SCAN without spin–orbit coupling or phonons, as the bare bands' conductivity masses, averaged over each edge's carriers at 300 K", "program": "The DFT code and BoltzTraP2 26.3.1", "known_error": "We have no test on bands as narrow as its holes', whose masses depend strongly on the functional, and whose real carriers often hop as small polarons, while in our tests the electrons' masses of 12 semiconductors were 8% off HSE06's."}, "notes": ["A carrier's mass is the harmonic mean over directions.", "The distance to the next band is the least at one k-point, among the states within 0.1 eV of the edge.", "Coordinates of k are in the reciprocal axes of the conventional cell.", "The remaining notes are on the crystal's structure and ground state.", "The gap in r²SCAN is typically 20 to 30% too narrow, by our tests."], "caution": "The crystal's structure or ground state is in some doubt; see the notes after the results.", "values": {"electron_mass_mₑ": 0.55, "electron_masses_by_direction_mₑ": {"in the ab plane": 0.55, "along c": 0.56}, "electron_density_of_states_mass_mₑ": 0.55, "effective_density_of_conduction_states_at_300_K_per_cm3": 1e+19, "conduction_bottom_at": "Γ", "distance_to_the_next_conduction_band_eV": 2.84, "hole_mass_mₑ": 12, "hole_masses_by_direction_mₑ": {"in the ab plane": 12, "along c": 13}, "hole_density_of_states_mass_mₑ": 28, "effective_density_of_valence_states_at_300_K_per_cm3": 3.7e+21, "valence_top_at": "near k = (0.44, 0.32, 0)", "distance_to_the_next_valence_band_eV": 0.0}, "structure": {"cell": {"a": 4.774, "c": 7.016}, "sites": [["Na", "2a", 0, 0, 0], ["Be", "2b", 0, 0, 0.5], ["P", "2c", 0, 0.5, 0.25], ["O", "8g", 0.1181, 0.2605, 0.3721]], "relaxed_in": "r²SCAN", "starting_structure": "a calculated one from the Alexandria database"}, "ground_state": {"method": "r²SCAN", "program": "dft", "energy_above_hull_meV_per_atom": 43, "magnetic_order": "none"}, "notes_on_the_results": {"notes": ["The remaining notes are on the crystal's structure and ground state.", "The crystal lies 43 meV per atom above another structure of this formula, in space group P2_1/c."]}, "run_times": {"this_property": ["r²SCAN single point with band energies, 6 runs (7 atoms, 5×5×5 k-mesh): from 3 s (bands at 1 k-point) to 17 s (bands at 290 k-points) on 4 vCPUs (Intel Xeon), summing to 49 s.", "BoltzTraP2, band interpolation and Boltzmann transport (7 atoms, 4 bands, 416 irreducible k-points): 10 s on 4 vCPUs (AMD EPYC).", "Together these used 3.9 vCPU-minutes."]}}